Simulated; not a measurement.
{"formula": "MgGaO(BO3)", "space_group": "Pnma", "property": "lattice thermal conductivity", "of": {"temperature_K": 600}, "method": {"name": "the phonons' Boltzmann equation with three-phonon, four-phonon and isotope scattering, and wave-like tunnelling between branches, on forces from r²SCAN", "program": "The DFT code, phono3py 4.13 and FourPhonon 1.3, with our own scripts for the force constants", "known_error": "In our test of r²SCAN near 300 K on 7 crystals with such strongly damped phonons, it was typically a factor of 1.4 from the measured value, and mostly too low."}, "notes": ["The crystal is taken as perfectly ordered, and any mixing of its elements on one kind of site, as in a solid solution, would usually lower the conductivity, and greatly if their masses differ widely.", "The conductivity is a mean over directions, for the perfect lattice as it is at 0 K, whether or not that survives to this temperature.", "The force constants were fitted to the forces in 50 randomly displaced supercells, with Born charges found by perturbation theory with r²SCAN.", "The strongest bonds set the cubic forces' share, which says little of a loosely held atom.", "The carriers' medians are weighted by the heat that each mode carries, and that of the free path needn't be the product of the other two. These medians follow whichever modes still carry the heat, so more scattering can raise them.", "Branches are counted from the lowest at each wavevector.", "The phonons' mesh has 325 wavevectors, and a listed mode's share of the heat is that of all its equivalent wavevectors together. The modes nearest Γ also stand for the longer waves that the mesh misses, so their shares, and those of the lowest frequencies, depend on the mesh.", "Tunnelling between branches is in the conductivity, and is left out of the shares of the heat and of the medians.", "An element's sites are numbered in the order in which the structure lists them.", "Wavevectors q are in the reciprocal axes of the conventional cell.", "The remaining notes are on the crystal's structure and ground state.", "The gap in r²SCAN is typically 20 to 30% too narrow, by our tests."], "caution": "Some of these results are doubtful; see the notes after them.", "structure": {"cell": {"a": 9.219, "b": 3.061, "c": 9.305}, "sites": [["Mg", "4c", 0.1035, 0.25, 0.1851], ["Ga", "4c", 0.1155, 0.25, 0.5677], ["B", "4c", 0.1657, 0.25, 0.8703], ["O", "4c", 0.008, 0.25, 0.3849], ["O", "4c", 0.0214, 0.25, 0.8706], ["O", "4c", 0.244, 0.25, -0.0002], ["O", "4c", 0.2419, 0.25, 0.7401]], "relaxed_in": "r²SCAN", "starting_structure": "a calculated one from the Materials Project"}, "values": {"conductivity_W_per_m_K": 4.2, "conductivity_by_axis_W_per_m_K": {"a": 3.4, "b": 5.3, "c": 3.9}, "isotopically_pure_conductivity_W_per_m_K": 4.3, "conductivity_in_100_nm_grains_W_per_m_K": 3.3, "conductivity_by_axis_within_one_100_nm_grain_W_per_m_K": {"a": 2.6, "b": 4.4, "c": 3.0}, "frequency_below_which_heat_is_carried_in_100_nm_grains_cm-1": {"50%": 105, "90%": 395}, "percent_of_heat_by_the_lowest_three_branches_in_100_nm_grains": 50, "lattice_thermal_diffusivity_mm2_per_s": 1.1, "isochoric_heat_capacity_MJ_per_m3_K": 3.81, "heat_carriers": {"median_free_path_nm": 14, "median_speed_km_per_s": 3.8, "median_lifetime_ps": 2.9, "percent_of_heat_capacity_that_carries_half_the_heat": 0.5}, "frequency_below_which_heat_is_carried_cm-1": {"50%": 83, "90%": 315}, "percent_of_heat_by_frequency_cm-1": {"0 to 100": 60, "100 to 200": 18, "200 to 300": 11, "300 to 400": 3, "400 to 500": 2, "500 to 600": 1, "over 600": 5}, "percent_of_heat_by_branch": {"1": 18, "2": 24, "3": 19, "4": 6, "5": 2, "6": 2, "7 to 84": 30}, "modes_that_carry_the_most_heat": [{"branch": 2, "at": "q = (0, 1/13, 0)", "equivalent_wavevectors": 2, "frequency_cm-1": 31, "speed_km_per_s": 3.7, "lifetime_ps": 72, "percent_of_heat": 5.9}, {"branch": 1, "at": "q = (0, 0, 1/5)", "equivalent_wavevectors": 2, "frequency_cm-1": 26, "speed_km_per_s": 3.6, "lifetime_ps": 74, "percent_of_heat": 4.6}, {"branch": 3, "at": "q = (1/5, 0, 0)", "equivalent_wavevectors": 2, "frequency_cm-1": 63, "speed_km_per_s": 8.3, "lifetime_ps": 14, "percent_of_heat": 4.6}, {"branch": 3, "at": "q = (0, 0, 1/5)", "equivalent_wavevectors": 2, "frequency_cm-1": 64, "speed_km_per_s": 8.5, "lifetime_ps": 8.1, "percent_of_heat": 2.9}, {"branch": 3, "at": "q = (0, 1/13, 1/5)", "equivalent_wavevectors": 4, "frequency_cm-1": 83, "speed_km_per_s": 7.2, "lifetime_ps": 5.6, "percent_of_heat": 2.7}, {"branch": 2, "at": "q = (1/5, 1/13, 1/5)", "equivalent_wavevectors": 8, "frequency_cm-1": 62, "speed_km_per_s": 4.6, "lifetime_ps": 7.7, "percent_of_heat": 2.6}, {"branch": 4, "at": "q = (1/5, 0, 1/5)", "equivalent_wavevectors": 4, "frequency_cm-1": 86, "speed_km_per_s": 8.1, "lifetime_ps": 4.4, "percent_of_heat": 2.5}, {"branch": 2, "at": "q = (1/5, 0, 1/5)", "equivalent_wavevectors": 4, "frequency_cm-1": 54, "speed_km_per_s": 5.0, "lifetime_ps": 11, "percent_of_heat": 2.4}], "heat_capacity_weighted_anharmonic_linewidth_percent_of_frequency": 4.1, "cubic_forces_at_classical_thermal_displacements_percent_of_harmonic": 18, "four_phonon_percent_of_heat_carrying_phonons_scattering": 11, "tunnelling_percent_of_conductivity": 18}, "ground_state": {"method": "r²SCAN", "program": "dft", "energy_above_hull_meV_per_atom": 0, "magnetic_order": "none"}, "notes_on_the_results": {"notes": ["The conductivity would be 11% higher without four-phonon scattering, and 1% lower in the relaxation-time approximation.", "Our own correction for the longest sound waves, which phono3py's mesh samples poorly, gives 14% of the conductivity.", "The grains' walls are taken to scatter every phonon. The conductivity in grains includes 0.74 W/(m K) of tunnelling, which was calculated again with the walls' scattering added to the modes' widths. The values by axis within one grain include tunnelling.", "Tunnelling isn't calculated again for the mean values without four-phonon scattering and with one isotope of each element, but is held at 0.74 W/(m K).", "By the fitted force constants, the lowest optical mode at Γ is 93 cm⁻¹, moving the atoms mostly along b, with 82% of its kinetic energy on Ga and 18% on O (13% on O1); and the lowest mode of the waves that double the cell, at q = (1/2, 0, 0), is 58 cm⁻¹, moving the atoms mostly along b, with 49% of its kinetic energy on Ga, 35% on O (10% on O1) and 12% on Mg. A mode can be low because its atoms are heavy, so these shares needn't show which atom is held most loosely.", "At 600 K its phonons are strongly damped. Heat then also shifts their frequencies, which is left out, and can change the value by a third or more.", "A separate calculation of its harmonic spectrum, by frozen waves, found no imaginary mode at its own wavevectors."]}, "run_times": {"this_property": ["Drawing of randomly displaced supercells: 3 s on 4 vCPUs (Intel Xeon).", "r²SCAN single point, 54 runs: from 7 s (84 atoms, 2×2×2 k-mesh) to 33 s (140 atoms, 2×2×2 k-mesh) on 16 vCPUs, summing to 13 min.", "r²SCAN DFPT permittivity and Born charges with their ground state (28 atoms, 32 k-points, further k-points of its own for the field's response): 18 s on 16 vCPUs (AMD EPYC).", "phono3py and FourPhonon, phonon Boltzmann transport with three-phonon scattering and randomly sampled four-phonon processes, after a fit of force constants to given forces (28 atoms, 325 three-phonon q-points): 9.4 min on 16 vCPUs (Intel Xeon).", "Together these used 6.1 vCPU-hours."]}}